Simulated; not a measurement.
{"material": "MoSSe (S–Mo–Se from the bottom) on MoSSe (Se–Mo–S from the bottom), parallel, under a vertical pressure of 2 GPa", "series": ["MoSSe (S–Mo–Se from the bottom) on MoSSe (Se–Mo–S from the bottom), parallel: the vertical pressure changes"], "method": "Plane-wave PAW DFT in VASP, with static nuclei and a dipole correction, for a free-standing stack. It's relaxed in r²SCAN+rVV10 at 380 eV and 12×12 k-points, and again in each of rev-vdW-DF2, optB86b-vdW and LDA, on that method's own lattice. The lattice is the lone layer's. HSE06-D3(BJ) gives single points on the r²SCAN+rVV10 structures, at 350 eV and 9×9 k-points. Levels are generalised Kohn–Sham ones, on the mesh and the lines of symmetry, or for HSE06 on its mesh and at the main method's edges and valleys. Spin–orbit coupling is left out unless it's named, and starts with spin were tried in r²SCAN+rVV10. Each layer's type of structure is assumed, and it may never have been made in that form. The whole upper layer is shifted along the cell's long diagonal, and at each shift only its mean place in the plane is held. Each stacking keeps its symmetry, which in the hollows is threefold. Barriers and stresses are read from a Fourier series through those energies and slopes. The pressure is a constant force on the outermost atoms, whose work the energies include. Real bilayers switch by moving their walls, so the barrier gives no coercive field. The FFT grids are set by hand, so that compared runs share them, and VASP warns wherever one is under its accurate size.", "definitions": "In the eclipsed stacking the facing anions lie over each other, and the hollow ones are a third and two thirds of the cell's long diagonal from it. A stacking's letters are its planes' sites from the bottom, with capitals for the anions and a space between layers. Two layers are parallel if the sites run the same way from the first plane of each to its second. The binding energy is against the layers alone on the same lattice, per area of one interface, and a spacing is between the facing planes of atoms. The potential's step is the electrostatic potential in the vacuum above less that below, and so is positive where the dipole points up. An electron's vacuum level is that much higher below than above. The polarisation is the dipole per area, which is ε₀ times the step. The moved electrons are those that cross the middle of a gap as the layers are put together.", "known_errors": ["Against measurements, r²SCAN+rVV10's mean absolute error, as a share of their mean, is 16% for the steps of BN's and four dichalcogenides' parallel stacks of 2 to 6 layers (chiefly Wang et al., arXiv:2108.07659, and Cao et al., arXiv:2407.20303; 14 values, mostly too low; 18% in changes between like cases, with 13 of 16 the right way; mark met); 2.8% for a BN bilayer's steps up to 1.7 GPa (arXiv:2609.30491; 5 values, mostly too high; 13% in changes between like cases, with 10 of 10 the right way; mark met); 6% for the splittings at K between the layers of WSe₂ (2 values; 36% in changes between like cases, with 1 of 1 the right way; mark met); 7% for bilayers' shear modes (10 values, mostly too low; 29% in changes between like cases, with 4 of 4 the right way; mark met); 6% for their breathing modes (7 values, mostly too low; 48% in changes between like cases, with 5 of 5 the right way; mark met); 51% for a shear wall's width in WS₂ (Weston et al., arXiv:1911.12664, who don't define it; 1 value, too high; mark missed); 0.3% for hexagonal layers' lattice constants, against their bulk crystals' (11 values, mostly too high; 2.2% in changes between like cases, with 53 of 53 the right way; mark met); 1.6% for the distances between layers' middles, against their bulk crystals' (13 values, mostly too high; 3.4% in changes between like cases, with 67 of 67 the right way; mark met). The marks are our own, and were set beforehand.", "Barriers and binding energies weren't checked against measurements. In an early sample of these bilayers, the bridge's energy differs from the RPA's by 6% (40 cases, and 30% at worst) in r²SCAN+rVV10, and by 77% (40 cases, mostly above, and 124% at worst) in HSE06-D3(BJ). Neither the RPA nor HSE06-D3(BJ) has its own spacings, on which that energy depends steeply.", "The LDA has no long-range dispersion. Its binding energies in an early sample of bilayers differ from r²SCAN+rVV10's by 34% (144 cases, mostly below, and 50% at worst).", "In an early sample, Quantum ESPRESSO differs from VASP by 7% (47 cases, mostly below, and at worst −9.9 against +1.9 mV) in the step, and 11% (56 cases, mostly below, and 18% at worst) in the bridge's energy. Each such percentage is the sum of the differences' sizes over the sum of the values'. A later case can differ by more than the sample's worst.", "A Janus layer's own step differs between the codes through Quantum ESPRESSO's potentials, which were made for PBE. In one MoSSe layer its step is 11% under VASP's with PseudoDojo's and 5% over with SG15's, while harder potentials move VASP's by under 2%.", "Band edges and gaps weren't checked against measurements. These methods' gaps, HSE06's included, are usually under a free layer's quasiparticle gap."], "layers_from_the_bottom": [{"layer": "MoSSe (Se–Mo–S from the bottom)", "structure": "trigonal prismatic (H)", "r²SCAN+rVV10": {"own_lattice_constant_A": 3.236, "strain_percent": 0.0, "size_of_its_own_step_V": 0.741}}, {"layer": "MoSSe (S–Mo–Se from the bottom)", "structure": "trigonal prismatic (H)", "r²SCAN+rVV10": {"own_lattice_constant_A": 3.236, "strain_percent": 0.0, "size_of_its_own_step_V": 0.741}}], "symmetry": "The two hollow stackings are each other's mirror images, with the same energy and opposite dipoles. So only the first is listed, and the bridge and the eclipsed stacking have no vertical dipole.", "lattice_constant_A": {"r²SCAN+rVV10": 3.236, "rev-vdW-DF2": 3.228, "optB86b-vdW": 3.225, "LDA": 3.182}, "stackings": {"first hollow": {"sites": "AbA BcB", "spacing_A": {"r²SCAN+rVV10": 2.862, "rev-vdW-DF2": 2.784, "optB86b-vdW": 2.796, "LDA": 2.671}, "potential's_step_mV": {"r²SCAN+rVV10": -96.1, "rev-vdW-DF2": -105.2, "optB86b-vdW": -102.0, "LDA": -132.6, "HSE06-D3(BJ)": -90.6}, "upward_force_left_on_the_upper_layer_eV_per_A_per_cell": {"HSE06-D3(BJ)": -0.159}, "electrons_moved_up_1e12_per_cm2": {"r²SCAN+rVV10": [3.35]}, "rise_of_the_mean_potential_at_the_atoms_between_the_layers_mV": {"r²SCAN+rVV10": -93.9, "rev-vdW-DF2": -102.7, "rev-vdW-DF2 with spin–orbit coupling": -102.7, "optB86b-vdW": -99.5, "LDA": -128.7, "HSE06": -89.0}, "shear_mode_of_rigid_layers_per_cm": {"r²SCAN+rVV10": 24.9, "rev-vdW-DF2": 26.3, "optB86b-vdW": 25.9, "LDA": 29.3}, "breathing_mode_of_rigid_layers_per_cm": {"r²SCAN+rVV10": 44.0, "rev-vdW-DF2": 45.0, "optB86b-vdW": 44.3, "LDA": 47.1}, "gap_eV": {"r²SCAN+rVV10": 0.803, "rev-vdW-DF2": 0.734, "rev-vdW-DF2 with spin–orbit coupling": 0.716, "optB86b-vdW": 0.76, "LDA": 0.579, "HSE06": 1.195}, "valence_and_conduction_edges_against_the_vacuum_above_eV": {"r²SCAN+rVV10": [-4.752, -3.949], "rev-vdW-DF2": [-4.721, -3.987], "rev-vdW-DF2 with spin–orbit coupling": [-4.715, -4.0], "optB86b-vdW": [-4.687, -3.927], "LDA": [-4.607, -4.028], "HSE06": [-4.944, -3.749]}, "their_places": {"r²SCAN+rVV10": ["Γ, with 46% and 54% on the layers from the bottom", "K, with 100% and 0% on the layers from the bottom"], "rev-vdW-DF2 with spin–orbit coupling": ["Γ, with 47% and 53% on the layers from the bottom", "0.55 of the way from Γ to K, with 68% and 32% on the layers from the bottom"], "HSE06": ["Γ, with 47% and 53% on the layers from the bottom", "K, with 100% and 0% on the layers from the bottom"]}, "splitting_of_the_top_two_filled_levels_at_K_meV": {"r²SCAN+rVV10": 100.0, "rev-vdW-DF2": 110.0, "rev-vdW-DF2 with spin–orbit coupling": 111.0, "optB86b-vdW": 107.0, "LDA": 141.0, "HSE06": 96.0}}, "bridge": {"sites": "midway between the hollows", "energy_over_the_first_hollow_meV_per_cell": {"r²SCAN+rVV10": 27.5, "LDA": 35.41, "HSE06-D3(BJ)": 39.68}, "spacing_A": {"r²SCAN+rVV10": 2.962, "LDA": 2.79}, "upward_force_left_on_the_upper_layer_eV_per_A_per_cell": {"HSE06-D3(BJ)": -0.147}}, "eclipsed": {"sites": "AbA AbA", "energy_over_the_first_hollow_meV_per_cell": {"r²SCAN+rVV10": 142.82, "optB86b-vdW": 144.44, "LDA": 156.59, "HSE06-D3(BJ)": 199.0}, "spacing_A": {"r²SCAN+rVV10": 3.448, "rev-vdW-DF2": 3.39, "optB86b-vdW": 3.395, "LDA": 3.36}, "upward_force_left_on_the_upper_layer_eV_per_A_per_cell": {"HSE06-D3(BJ)": -0.116}}}, "sliding_between_the_hollows": {"change_in_the_step_from_the_first_to_the_second_mV": {"r²SCAN+rVV10": 192.1, "rev-vdW-DF2": 210.5, "optB86b-vdW": 204.0, "LDA": 265.2, "HSE06-D3(BJ)": 181.1}, "half_the_change_in_polarisation_pC_per_m": {"r²SCAN+rVV10": 0.851, "rev-vdW-DF2": 0.932, "optB86b-vdW": 0.903, "LDA": 1.174, "HSE06-D3(BJ)": 0.802}, "methods_agree_on_that_change's_sign": "yes", "barrier_from_the_lower_hollow_meV_per_cell": {"r²SCAN+rVV10": 27.5, "LDA": 35.41}, "barrier_from_the_lower_hollow_meV_per_A2": {"r²SCAN+rVV10": 3.034, "LDA": 4.039}, "largest_shear_stress_out_of_the_lower_hollow_MPa": {"r²SCAN+rVV10": 815.0, "optB86b-vdW": 875.0, "LDA": 1112.0}}, "lone_wall_between_opposite_domains": {"model": "These are worked out from each method's sliding curve and the layer's stiffness, by the continuum Frenkel–Kontorova model of two flat sheets that share the strain, and not from a cell with a wall in it. A shear wall runs along the slip, and a tensile one across it. The width is the slip over its steepest gradient.", "layer's_C11_and_C12_N_per_m": {"r²SCAN+rVV10": [132.2, 31.5], "rev-vdW-DF2": [126.2, 28.2], "optB86b-vdW": [127.1, 28.4], "LDA": [135.2, 29.4]}, "shear_wall's_energy_eV_per_nm": {"r²SCAN+rVV10": 1.214, "rev-vdW-DF2": 1.253, "optB86b-vdW": 1.239, "LDA": 1.416}, "shear_wall's_width_nm": {"r²SCAN+rVV10": 3.01, "rev-vdW-DF2": 2.82, "optB86b-vdW": 2.87, "LDA": 2.63}, "tensile_wall's_energy_eV_per_nm": {"r²SCAN+rVV10": 1.966, "rev-vdW-DF2": 2.011, "optB86b-vdW": 1.989, "LDA": 2.263}, "tensile_wall's_width_nm": {"r²SCAN+rVV10": 4.87, "rev-vdW-DF2": 4.53, "optB86b-vdW": 4.61, "LDA": 4.2}}, "r²SCAN+rVV10_along_the_long_diagonal": {"shift_from_the_eclipsed_stacking_A": [0.0, 0.934, 1.868, 2.335, 2.802], "energy_meV_per_cell": [142.82, 86.93, 0.0, 15.5, 27.5], "spacing_A": [3.448, 3.195, 2.862, 2.915, 2.962], "potential's_step_mV": [0.0, -17.9, -96.1, -63.5, 0.0]}, "r²SCAN+rVV10_structure_in_the_first_hollow": {"cell_A": [[2.802, -1.6178, 0.0], [2.802, 1.6178, 0.0], [0.0, 0.0, 24.0]], "fractional_positions": {"Se": "0.0000 0.0000 0.3067; 0.3333 0.3333 0.6933", "Mo": "0.3333 0.3333 0.3770; 0.6667 0.6667 0.6230", "S": "0.0000 0.0000 0.4404; 0.3333 0.3333 0.5596"}}, "run_times": ["r²SCAN+rVV10 relaxation in VASP, 7 runs (3 to 6 atoms): 49 to 358 s each on 8 vCPUs (AMD EPYC, Intel Xeon).", "r²SCAN+rVV10 relaxation in VASP, 4 runs (6 atoms): 283 to 734 s each on 16 vCPUs (AMD EPYC).", "r²SCAN+rVV10 single point and bands in VASP (6 atoms): 109 s on 16 vCPUs (Intel Xeon).", "r²SCAN+rVV10 single points in VASP (6 atoms): 463 s on 8 vCPUs (AMD EPYC).", "rev-vdW-DF2 relaxation in VASP, 9 runs (3 to 6 atoms): 29 to 452 s each on 8 vCPUs (AMD EPYC, Intel Xeon).", "rev-vdW-DF2 single point and bands in VASP (6 atoms): 87 s on 8 vCPUs (AMD EPYC).", "rev-vdW-DF2 single point and bands with spin–orbit coupling in VASP (6 atoms): 306 s on 16 vCPUs (AMD EPYC).", "rev-vdW-DF2 single points in VASP (6 atoms): 260 s on 8 vCPUs (AMD EPYC).", "optB86b-vdW relaxation in VASP, 9 runs (3 to 6 atoms): 31 to 314 s each on 8 vCPUs (AMD EPYC, Intel Xeon).", "optB86b-vdW single point and bands in VASP (6 atoms): 143 s on 8 vCPUs (AMD EPYC).", "optB86b-vdW single points in VASP (6 atoms): 213 s on 8 vCPUs (AMD EPYC).", "LDA relaxation in VASP, 9 runs (3 to 6 atoms): 12 to 331 s each on 8 vCPUs (AMD EPYC, Intel Xeon).", "LDA single point and bands in VASP (6 atoms): 84 s on 8 vCPUs (AMD EPYC).", "LDA single points in VASP (6 atoms): 402 s on 8 vCPUs (Intel Xeon).", "HSE06-D3(BJ) single point in VASP, 3 runs (6 atoms): 511 to 1,074 s each on 32 vCPUs (AMD EPYC, Intel Xeon).", "r²SCAN+rVV10 single points with spin in VASP (6 atoms): 409 s on 8 vCPUs (AMD EPYC).", "r²SCAN+rVV10 single points of the layers, together and alone, in VASP (6 atoms): 210 s on 8 vCPUs (AMD EPYC)."]}